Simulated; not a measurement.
{"formula": "Ru2NbSn", "space_group": "I4/mmm", "property": "relaxed structure and formation energy", "method": {"name": "r²SCAN", "program": "dft", "known_error": "On alloys and other crystals with few anions or none in our tests, it missed measured formation enthalpies by 0.05 eV per atom and volumes by 1.5% on average. Its competing phases and elements may have used any of our builds. Put on one zero, their energies agreed within 0.13 meV per atom in nine of ten, but about one magnetic run in fifty ended in another state."}, "notes": ["A learned potential took the relaxation's first steps, and DFT finished it. No distortion of lower symmetry was looked for, except any that an order of spins or orbitals brings, so the crystal may be unstable against one.", "The values with spin–orbit coupling rest on a further run, with no atom moved and the spins started along c. All the others leave it out.", "The hull is built from a list of measured and predicted phases of these elements, in the same method. Most of those were relaxed by a learned potential and then loosely by DFT, which in a few left the potential's cell as it was.", "In our tests the cohesive energies of 22 transition metals missed by 0.4 eV per atom on average, and a compound carries its elements' errors in proportion.", "The states at the Fermi level are averaged over about 0.1 eV.", "The formation energy is relative to hcp Ru, bcc Nb and grey Sn.", "r²SCAN puts grey tin, the reference for Sn, about 0.1 eV per atom too far below white tin, the metal (against the real difference in Mehl et al., arXiv:2010.07168). So a metal's formation energy can be about 0.1 eV too high for each Sn atom, as our fit to measured intermetallics also finds, with a wide scatter. That changes its energy above the hull only where elemental Sn is a competing phase.", "The magnetic orders were compared without spin–orbit coupling, which is strong on Ru, and can change which is lowest.", "r²SCAN can give a metal moments that are too large, or that the real one lacks, and can choose the wrong order."], "caution": "Some of these results are doubtful; see the notes after them.", "structure": {"cell": {"a": 4.57, "c": 6.172}, "sites": [["Ru", "4d", 0, 0.5, 0.25], ["Nb", "2a", 0, 0, 0], ["Sn", "2b", 0, 0, 0.5]], "relaxed_in": "r²SCAN", "before_relaxation": {"source": "a calculated one from the Open Quantum Materials Database", "space_group": "Fm-3m", "cell": {"a": 6.401}, "sites": [["Ru", "8c", 0.25, 0.25, 0.25], ["Nb", "4a", 0, 0, 0], ["Sn", "4b", 0.5, 0.5, 0.5]]}}, "values": {"formation_energy_eV_per_atom": -0.291, "energy_above_hull_meV_per_atom": 44, "cohesive_energy_eV_per_atom": 5.86, "band_gap_eV": 0.0, "states_at_fermi_level_per_eV_per_atom": 0.49, "unenhanced_sommerfeld_coefficient_mJ_per_K2_per_mol_of_atoms": 1.16, "density_g_per_cm3": 10.66, "volume_Å3_per_atom": 16.11, "magnetic_order": "antiferromagnetic", "kind_of_order_is_decided_in_this_method": true, "net_moment_μB_per_formula_unit": 0.0, "formation_energy_with_spin_orbit_eV_per_atom": -0.289, "band_gap_with_spin_orbit_eV": 0.0, "states_at_fermi_level_with_spin_orbit_per_eV_per_atom": 0.5, "dimensions_of_bonding": 3, "is_polar": false, "nearest_neighbours_Å": {"Ru–Nb": 2.76, "Ru–Sn": 2.76}, "neighbours": {"Ru": "4 Nb at 2.76 Å, 4 Sn at 2.76 Å and 6 Ru (2 at 3.09 and 4 at 3.23 Å)", "Nb": "8 Ru at 2.76 Å and 6 Sn (2 at 3.09 and 4 at 3.23 Å)", "Sn": "8 Ru at 2.76 Å and 6 Nb (2 at 3.09 and 4 at 3.23 Å)"}, "lowest_mixture_of_other_formulas": [{"formula": "Nb2Ru3Sn2", "space_group": "R3m", "share_of_atoms": 0.875, "formation_energy_eV_per_atom": -0.383, "structure_is_from": "OQMD"}, {"formula": "Ru", "share_of_atoms": 0.125}], "energy_above_that_mixture_meV_per_atom": 44}, "notes_on_the_results": {"notes": ["The crystal's relaxation began in space group Fm-3m with 4 atoms in the primitive cell, and didn't keep that symmetry.", "Another structure of this formula, one from OQMD in space group I4/mmm too, with much the same sites, lies 23 meV per atom below the crystal. That structure has a formation energy of −0.314 eV per atom and 16.1 Å³ per atom, and is listed with 4 atoms in its primitive cell. On its own mesh of k-points, that structure's gap is zero in r²SCAN.", "Against the structure on which the magnetic orders were first compared, the lowest one's relaxation strains the crystal by up to 3.0%."]}, "run_times": {"relaxation_and_ground_state": ["The learned potential PET-MAD, first guess at the structure, which DFT may not use (4 atoms): 9 s on 4 vCPUs (Intel Xeon).", "r²SCAN single point, 8 runs: from 4 s (4 atoms, 5×5×5 k-mesh, spin-polarised) to 44 s (8 atoms, 432 k-points, spin-polarised, light settings) on 4 vCPUs (Intel Xeon), summing to 2.8 min.", "r²SCAN single point, 3 runs (spin-polarised): from 8 s (16 atoms, 216 k-points, light settings) to 33 s (8 atoms, 1,728 k-points) on 16 vCPUs, summing to 53 s.", "r²SCAN relaxation (4 atoms, 9×9×9 k-mesh, spin-polarised, 4 steps): 8 s on 4 vCPUs (Intel Xeon).", "r²SCAN relaxation, 3 runs (spin-polarised): from 6 s (4 atoms, 15×15×15 k-mesh, 4 steps) to 8 s (4 atoms, 3,456 k-points, 4 steps) on 16 vCPUs, summing to 22 s.", "r²SCAN single point, 2 runs (spin-polarised, light settings): 37 s (4 atoms, 9×9×9 k-mesh) and 52 s (8 atoms, 432 k-points) on 4 vCPUs (Intel Xeon).", "r²SCAN single point with band energies (8 atoms, 1,728 k-points, bands at 165 k-points, spin-polarised): 40 s on 16 vCPUs (Intel Xeon).", "r²SCAN single point with density of states (8 atoms, 245 k-points, 1,960-point k-mesh for the density of states, spin-polarised): 14 s on 16 vCPUs (Intel Xeon).", "r²SCAN+SOC single point with density of states (8 atoms, 245 k-points, 1,960-point k-mesh for the density of states): 19 s on 16 vCPUs (AMD EPYC).", "Together these used 58 vCPU-minutes."]}}